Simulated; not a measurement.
{"formula": "GaSe", "space_group": "P6_3/mmc", "property": "point defect", "of": {"defect": "P on Se's site"}, "method": {"name": "r²SCAN+rVV10 supercell at one k-point, searched from several starting structures in PBEsol, corrected for its size, and set against HSE06's band edges", "program": "VASP 6.6.1, with our DFT code for the band edges and the permittivity, and pydefect 0.10.1 for the correction", "known_error": "Twenty-four acceptors' levels were 0.26 eV from measured ones on average, and mostly too deep; formation energies were 0.5 eV off for Schottky and Frenkel pairs, nearly all in halides, and a like calculation of neutral oxygen vacancies was 0.8 eV off."}, "notes": ["Charges from +1 to −1 were calculated, in a supercell of 56 atoms whose images lie 9.9 Å apart. There, at one mean-value k-point, away from Γ, VASP relaxed seven defect structures with PBEsol, and then, with r²SCAN+rVV10, the best at each charge that the defect held. A relaxation stops, often at its first step in the second functional, once it is predicted to gain under 4 meV more in the first or 8 meV in the second, and that gain is counted. One that runs out of steps may have up to 50 meV left. The size correction (after Kumagai and Oba) uses a static permittivity of 6.0 to 10.3 by axis.", "Only the nearest neighbours are listed, so longer bonds may be left out.", "The remaining notes are on the crystal's structure and ground state.", "The gap in r²SCAN+rVV10 is typically 20 to 30% too narrow, by our tests."], "caution": "Some of these results are doubtful; see the notes after them.", "values": {"host_band_gap_eV": 1.88, "stable_charges": [0, -1], "transition_levels": [{"charges": "0/-1", "above_valence_band_eV": 0.06, "below_conduction_band_eV": 1.82, "kind": "shallow acceptor"}], "formation_energy_with_fermi_level_at_valence_band_top_eV": {"0": 1.49, "-1": 1.55}, "formation_energy_with_fermi_level_in_mid_gap_eV": 0.61, "growth_for_these_energies": {"favours_the_defect": "most", "chemical_potentials_from_elements_at_0_K_eV": {"P": -0.44, "Se": -0.77}, "in_equilibrium_with": ["solid GaP from the Materials Project"]}}, "structure": {"cell": {"a": 3.754, "c": 16.115}, "sites": [["Ga", "4f", "1/3", "2/3", 0.1745], ["Se", "4f", "1/3", "2/3", 0.6027]], "relaxed_in": "r²SCAN+rVV10", "starting_structure": "a measured one from the Crystallography Open Database"}, "ground_state": {"method": "r²SCAN+rVV10", "program": "our DFT code", "energy_above_hull_meV_per_atom": 0, "magnetic_order": "none"}, "notes_on_the_results": {"notes": ["Aligned by the mean electrostatic potential, HSE06's valence-band top lies 0.19 eV below r²SCAN+rVV10's, and its conduction-band bottom 0.26 eV above r²SCAN+rVV10's, whose gap is 1.44 eV with the supercell's settings. Unless it is said below, a deep level stays put while those edges move, so its depth changes by that edge's shift.", "The level (0/−1) is shallow: no deeper state of its hole was found by a search that began in PBEsol, and a hydrogen-like model with a calculated band mass of 0.34 free-electron masses binds it by roughly 0.063 eV.", "At a charge of −1, it has 3 Ga at 2.33 Å, where Se had 3 Ga at 2.46 Å.", "With the Fermi level at the valence-band top, the formation energy is 2.08 eV at a charge of +1. By these runs that charge is never stable, and in a larger cell the defect may not keep it.", "With the Fermi level less than 0.33 eV below the conduction-band bottom its energy is below zero, so it would form until it had pushed the Fermi level back."]}, "run_times": {"this_property": ["Our DFT code, r²SCAN single point, 2 runs (8 atoms): 7 s (72 k-points) and 7 s (300 k-points) on 4 vCPUs (AMD EPYC).", "Our DFT code, r²SCAN single point with band energies, 3 runs (8 atoms): from 6 s (72 k-points, bands at 8 k-points) to 11 s (72 k-points, bands at 56 k-points) on 4 vCPUs (AMD EPYC), summing to 23 s.", "Our DFT code, HSE06 single point with band energies (8 atoms, 98 k-points, bands at 3 k-points): 51 s on 16 vCPUs (AMD EPYC).", "Our DFT code, r²SCAN DFPT Γ-point phonons, permittivity and Born charges with their ground state (8 atoms, 128 k-points, 432-point k-mesh for the density and further k-points of its own for the field's response): 32 s on 16 vCPUs (AMD EPYC).", "pydefect, finite-size charge corrections, 6 runs: 2 to 3 s each on 4 vCPUs (AMD EPYC), summing to 14 s.", "Its runs, timed or not, include those on the perfect crystal, and any on an element, but not those behind its hull of competing phases."]}}